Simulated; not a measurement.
{"formula": "Rh4Si5", "space_group": "P2_1/m", "property": "dilute substitutional solute", "of": {"solute": "Cu"}, "method": {"name": "r²SCAN supercell, relaxed in a fixed cell and corrected for its strain", "program": "dft", "known_error": "In pure non-magnetic metals, plain r²SCAN missed 22 measured heats of solution by 0.13 eV on average and up to 0.5, 32 changes of volume by 0.6 Å³ and up to 3.8, with transition metals' the worst, and 18 bindings with a vacancy by 0.07 eV and up to 0.2, and all three heats at saturation were 0.3 to 0.7 eV too high; no compound was checked."}, "notes": ["One atom of Cu took the place of one of Si or Rh in a supercell of 108 atoms that repeats every 11.9 Å, and the atoms were relaxed in the fixed cell. Each of nine unlike sites was calculated.", "An element's sites are numbered in the order in which the structure lists them."], "values": {"replaces": "Si", "site": ["Si", "2e", 0.4877, 0.25, 0.9227], "heat_of_solution_from_its_element_eV": -0.02, "chemical_potential_of_the_replaced_atom_for_that_heat_from_its_element_eV": -0.1, "heat_of_solution_at_saturation_eV": 0.06, "change_of_volume_Å3_per_solute_atom": -1.5}, "structure": {"cell": {"a": 5.941, "b": 3.528, "c": 12.334, "beta": 100.03}, "sites": [["Rh", "2e", 0.1065, 0.25, 0.2735], ["Rh", "2e", 0.209, 0.25, 0.0503], ["Rh", "2e", 0.2878, 0.25, 0.7302], ["Rh", "2e", 0.3001, 0.25, 0.5002], ["Si", "2e", 0.0236, 0.25, 0.8601], ["Si", "2e", 0.4653, 0.25, 0.2237], ["Si", "2e", 0.4877, 0.25, 0.9227], ["Si", "2e", 0.6382, 0.25, 0.6356], ["Si", "2e", 0.8943, 0.25, 0.4235]], "relaxed_in": "r²SCAN", "starting_structure": "a calculated one from the Materials Project"}, "ground_state": {"method": "r²SCAN", "program": "dft", "energy_above_hull_meV_per_atom": 0, "magnetic_order": "none"}, "notes_on_the_results": {"notes": ["Its heat of solution on Si3 is −0.02 eV, counted from fcc Cu (space group Fm-3m). That is for the growth of the host that favours the solute most, with a chemical potential, counted from the element at 0 K, of −0.10 eV for Si, in equilibrium with solid RhSi from the Materials Project. The heat would be 0.18 eV on Rh4, 0.59 eV on Rh1, 0.68 eV on Rh3, 0.99 eV on Rh2, 1.70 eV on Si2, 1.83 eV on Si1, 2.02 eV on Si4 and 2.58 eV on Si5, in the growth that favours each. So those differences needn't be site preferences. The Cu prefers the site of Si3 to that of Rh4 by 0.24 eV where the host is grown poorest in Si, and the site of Si3 to that of Rh4 by 0.17 eV where it is poorest in Rh. At saturation the heat on Si3 is 0.06 eV, with chemical potentials, counted from the elements at 0 K, of −0.08 eV for Cu and −0.10 eV for Si, in equilibrium with solid RhSi from the Materials Project and solid Cu₄Si from our own calculations. That heat depends on how stable solid Cu₄Si really is, for which only a predicted structure was used. The higher the heat at saturation, the less dissolves.", "With the Cu on Si3, relaxing moves the nearest atoms: 4 Rh by 0.11 to 0.22 Å outwards; 5 Si by 0.14 Å inwards on average. The Cu ends 0.08 Å off the site, and as nearest neighbours has 5 Si at 2.40 to 2.59 Å and 4 Rh at 2.62 to 2.73 Å. By the cell's stress and the host's bulk modulus, each atom of Cu would shrink the crystal by 1.5 Å³, or 10% of a mean atom's volume. The Cu has next to no moment.", "On Rh4 the Cu would change the volume by −1.6 Å³, and has 6 Si at 2.39 to 2.52 Å and 4 Rh at 2.75 to 2.85 Å. On Rh1 it would change the volume by −1.6 Å³, and has 6 Si at 2.34 to 2.55 Å and 3 Rh at 2.77 to 2.80 Å. On Rh3 it would change the volume by −1.4 Å³, and has 7 Si at 2.36 to 2.67 Å and 3 Rh at 2.74 to 2.78 Å. On Rh2 it would change the volume by +0.1 Å³, and has 7 Si at 2.41 to 2.68 Å and 1 Rh at 2.80 Å.", "No site between the atoms was calculated. Each cell was relaxed again after the Cu had been pushed 0.3 Å off its place, so that no symmetry could hold it. That gained no more than 0.02 eV. A lower form may still have been missed. Zero-point motion and the entropy of vibrations are left out."]}, "run_times": {"this_property": ["Choice of a supercell: 2 s on 16 vCPUs (AMD EPYC).", "r²SCAN single point, 21 runs: from 15 s (18 atoms, 576 k-points) to 5.1 min (108 atoms, 96 k-points) on 16 vCPUs, summing to 56 min.", "r²SCAN relaxation in a fixed cell, 27 runs (108 atoms, 12 k-points): from 47 s (4 steps) to 2.4 min (6 steps) on 16 vCPUs, summing to 40 min.", "Together these used 26 vCPU-hours.", "Its runs, timed or not, include those on the perfect crystal, but not any shared ones behind its elements' energies and its competing phases."]}}